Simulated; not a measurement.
{"formula": "Cs2LaPuS4", "space_group": "P2/m", "property": "magnetic ordering temperature, exchange couplings and magnons", "method": {"name": "r²SCAN+rVV10 fit to collinear orders' energies, with a classical Monte Carlo", "program": "The DFT code and UppASD 6.0.2", "known_error": "Our tests had too few crystals with such spins to give its error."}, "notes": ["These values belong to the calculated collinear order, which may well not be the real one, and another order would have others.", "The couplings are from the energies of collinear orders, with the relaxed crystal held. 16 runs were made, in cells of up to 32 atoms. The k-meshes have 24 to 48 points.", "The Curie–Weiss temperature is much rougher than an ordering temperature, and can have the wrong sign where couplings compete.", "With the same couplings, quantum spins S would have mean-field and Curie–Weiss temperatures (S + 1)/S times as large as these classical ones.", "The remaining notes are on the crystal's structure and ground state.", "A partly filled 5f shell has several states in r²SCAN, and a calculation can end in one that is up to 0.1 eV per atom above the lowest, with another gap and another ranking of the magnetic orders.", "r²SCAN puts the filled 5f levels of plutonium too high and the empty ones too low, so the real gap may be much wider than r²SCAN's.", "With spin–orbit coupling a gap in r²SCAN+rVV10 is usually too narrow, so it needn't be nearer the real one than the gap without.", "r²SCAN+rVV10 can choose the wrong magnetic order, or give one to a crystal that really has none."], "caution": "Some of these results are doubtful; see the notes after them.", "values": {"curie_temperature_K": null}, "structure": {"cell": {"a": 7.331, "b": 4.258, "c": 8.378, "beta": 107.02}, "sites": [["Cs", "1a", 0, 0, 0], ["Cs", "1e", 0.5, 0.5, 0], ["La", "1f", 0, 0.5, 0.5], ["Pu", "1g", 0.5, 0, 0.5], ["S", "2m", 0.236, 0, 0.6884], ["S", "2n", 0.2792, 0.5, 0.3151]], "relaxed_in": "r²SCAN+rVV10", "starting_structure": "a calculated one from the Alexandria database"}, "ground_state": {"method": "r²SCAN+rVV10", "program": "dft", "energy_above_hull_meV_per_atom": 4, "magnetic_order": "ferromagnetic", "kind_of_order_is_decided_in_this_method": false}, "notes_on_the_results": {"notes": ["The fit is too poor for any of the figures below to be given as a value. Such a misfit comes from couplings of more than two spins, from orbitals that are filled differently in different orders, or from longer couplings than could be fitted.", "They are fitted to E = −Σ J e·e over pairs of unit vectors, so a positive J favours parallel spins. There are 5 couplings, out to 8.5 Å, which take in those of longer bonds. Of the couplings, 3 are too small to tell from none, and taken as none. The fit misses the energies by 0.07 meV per spin, where those energies span 0.49 meV per spin. The spins are Pu 5.0 μB, by the orders' net moments. Spin–orbit coupling is left out, and the functional describes the f moments of Pu badly, so what follows may be far from the truth.", "The chief couplings in meV, each with the first atom's number of such neighbours: Pu–Pu +0.06 (2 at 4.26 Å), +0.07 (4 at 8.48 Å).", "All of one atom's couplings add up to: Pu +0.41 meV.", "In the model this order is stable against every small turn, so no spiral, canting or other order lies lower.", "In a classical Monte Carlo (UppASD) it orders at 0.88 K, against 1.6 K in mean field. In one direction its order has next to no stiffness, since its layers or chains are hardly coupled or since couplings cancel, and a lone layer or chain of such spins never quite orders. So the Monte Carlo's figure is only an estimate: the temperature at which the order spreads across the finite sample that was simulated, or across one of its layers. Whether and where the real crystal orders would depend on its anisotropy and on quantum fluctuations, which are left out. The Curie–Weiss temperature is +1.6 K for these classical spins.", "Magnons, by UppASD's linear spin-wave theory without anisotropy: their band is 0.33 meV wide, and the long waves depend too much on distant couplings to be settled.", "The remaining notes are on the crystal's structure and ground state.", "The ground state's moments on plutonium are the spins alone, without the orbital moments that spin–orbit coupling brings. The real moments on plutonium, and their order, may be quite different, or they may vanish.", "The magnetic order is undecided, since the lowest states are too close to rank with confidence."]}, "run_times": {"this_property": ["r²SCAN+rVV10 single point, 16 runs (spin-polarised): from 37 s (16 atoms, 48 k-points) to 3.5 min (32 atoms, 24 k-points) on 16 vCPUs, summing to 21 min.", "UppASD, classical Heisenberg Monte Carlo temperature scan with the model's ground state and spin waves (1 spin and 3 couplings per cell, supercells of some thousands of spins): 19 s on 16 vCPUs (AMD EPYC).", "Together these used 5.7 vCPU-hours."]}}